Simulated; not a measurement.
{"material": "amorphous SiO₂/largely crystalline HfO₂ with an oxide layer of 75% Pa and 25% In", "family": "dipole layers between amorphous silica and largely crystalline hafnia", "design": {"dopant": "In", "codopant": "Pa", "share": 75}, "added_cations_1e14_per_cm2": {"In": 1.81, "Pa": 5.44}, "method": "Learned potentials made this structure. NEP89 quenched the two films, and PET-MAD relaxed them, and then, with every mass set to 25 u, melted the middle of the stack at 5000 K, held it at 3200 K for 4.5 ps, cooled it to 1400 K in 9 ps and then to 100 K, and relaxed it. r²SCAN at 500 eV (PAW, Γ point, dipole correction) then relaxed it for up to 12 steps, towards 0.12 eV/Å. Atoms tagged 0 stayed where the potentials put them, and those tagged 2 moved as one body. The undoped stacks' and crystalline oxides' values were calculated beforehand in the DFT code, with the same PAW files. A threshold shift is the vacuum step of a blank, which is the same stack with a layer of HfO₂, less this stack's.", "check_against_measurements": "This method missed its check: for six elements, differences between mean shifts were 0.32 V off, where 0.25 was allowed and predicting no change gives 0.44. That supports a large change's direction, and not its size. The other quantities are unchecked. No measured shift was compared for In. No measured shift was compared for Pa.", "limits": "There is no silicon channel, gate metal or fixed charge, and the layer was put at the interface by hand. The potentials have no explicit long-range electrostatics. PET-MAD's energies favour large dipoles more than r²SCAN's do, so it probably exaggerates differences between layers. The slab's free faces can set its gap. The melt's height is fixed by an assumed volume for each oxide, which the added thickness mostly repeats.", "note": "This is one small glass. Its step scatters from glass to glass by 0.6 to 1.2 V, depending on the layer, so only the mean of many is a prediction. A state's shares are as the DFT code divides it among the atoms, and another division would give other shares.", "zero_of_the_shifts": "The blank only adds HfO₂ to HfO₂, which should shift nothing, yet its vacuum step lies 0.26 ± 0.05 V from that of the stack with no layer, for an unknown cause. So the zero of these shifts is unsure by about that much, and those from the blank were mostly more negative than the measured ones. This layer's mean shift is negative from the blank and positive from the stack with no layer, so the calculation doesn't show which way it moves a threshold.", "threshold_shift_of_all_cells_V": {"mean": -0.176, "standard_error": 0.06, "cells": 127, "mean_from_the_stack_with_no_layer": 0.085}, "r2SCAN": {"vacuum_step_hafnia_less_silica_eV": -1.622, "slab_gap_eV": 2.836, "highest_filled_state_shares": {"Si": 0.03, "O": 0.94, "Hf": 0.0, "In": 0.0, "Pa": 0.03}, "lowest_empty_state_shares": {"Si": 0.0, "O": 0.11, "Hf": 0.01, "In": 0.0, "Pa": 0.88}, "threshold_shift_V": 0.017, "largest_force_left_eV_per_angstrom": 0.416, "dopants": {"In": {"effective_coordination_number": 4.45, "oxygen_bond_angstrom": 2.119, "share_of_its_oxygens_on_Si": 0.38, "share_of_its_oxygens_on_Hf": 0.25}, "Pa": {"effective_coordination_number": 5.73, "oxygen_bond_angstrom": 2.211, "share_of_its_oxygens_on_Si": 0.29, "share_of_its_oxygens_on_Hf": 0.62}}, "Si_O_Si_bridges": 42, "oxygens_on_one_Si": 12, "O_O_bonds": 0}, "structure_from_the_learned_potentials": {"cell_angstrom": [10.5, 10.5, 30.0], "elements": "Si Si O O Si O O Si O Si Si Si O O O O Si Si O O O O Si O O O O O Si O Si O O O O O Si O Si O Si O O O O O O O O O Si O Si Si Si Si O Si O O O O O Si Si O O O O O O Si O Hf O Hf O O O O O O O O O Hf O Hf Hf O O O O O O Hf Hf O Hf Hf O O O O O O Hf Hf O Hf Hf Hf O O Hf O Hf O O Hf O Hf O O Hf Hf O Hf O O O O O O Hf O O O O Hf O Hf O O O O In O O Pa O O O Pa O O O O Pa O O Pa O O In Pa Pa O O O", "tags": "01100001000110100010110101011010010101101011100000010111000111101101010122212111112121121221121211112112222111212221222222221211222111221122111111111111111111111111111111", "positions_angstrom": [[4.136, 7.156, 6.476], [4.189, 1.325, 12.979], [8.796, 5.27, 10.838], [8.192, 3.64, 8.794], [0.783, 10.255, 6.128], [3.46, 0.611, 9.16], [5.888, 6.121, 8.694], [3.959, 6.563, 11.826], [10.328, 5.417, 8.072], [1.398, 2.364, 6.621], [1.23, 7.497, 6.047], [1.306, 7.385, 16.015], [7.928, 7.622, 11.993], [1.045, 3.868, 6.197], [2.782, 2.832, 10.338], [9.166, 0.664, 8.993], [3.33, 0.616, 7.552], [4.938, 7.411, 9.091], [0.74, 4.893, 12.411], [4.761, 0.127, 7.013], [3.726, 9.122, 15.922], [9.72, 5.748, 14.459], [5.347, 4.935, 7.672], [5.403, 3.114, 10.563], [4.253, 4.158, 8.581], [2.196, 7.202, 20.813], [7.31, 9.97, 7.229], [1.225, 6.28, 10.06], [8.976, 6.897, 11.033], [4.71, 5.647, 6.356], [8.752, 3.73, 10.302], [0.608, 2.029, 8.002], [0.932, 1.259, 5.492], [3.366, 0.632, 11.761], [3.703, 7.352, 8.034], [3.834, 5.086, 11.154], [5.804, 9.42, 7.297], [3.348, 2.698, 13.297], [2.366, 2.741, 14.598], [8.168, 1.87, 6.847], [10.465, 1.579, 9.415], [9.794, 10.191, 6.724], [7.851, 2.79, 11.266], [4.385, 0.484, 14.333], [4.811, 6.784, 13.167], [0.265, 6.257, 5.603], [1.03, 7.616, 7.676], [5.348, 8.243, 6.229], [2.071, 10.156, 7.146], [5.714, 8.797, 8.801], [7.937, 3.423, 7.22], [10.151, 2.921, 10.264], [8.584, 0.428, 7.471], [2.662, 1.21, 10.423], [4.032, 3.841, 10.152], [1.117, 6.292, 11.695], [6.418, 3.913, 7.044], [10.377, 4.962, 6.51], [2.784, 7.264, 5.619], [4.506, 7.492, 10.626], [1.092, 0.793, 10.291], [10.318, 7.246, 11.97], [8.097, 4.254, 16.358], [0.256, 6.779, 8.841], [6.364, 2.933, 11.837], [5.774, 1.571, 12.551], [2.973, 2.084, 6.923], [9.434, 7.45, 9.543], [0.846, 8.879, 5.276], [0.63, 8.115, 14.746], [8.918, 4.305, 6.266], [0.068, 4.499, 13.869], [3.479, 0.287, 24.659], [10.099, 7.284, 23.196], [5.965, 2.035, 22.896], [6.019, 7.273, 19.136], [5.962, 5.534, 22.903], [4.731, 7.282, 21.026], [4.615, 3.743, 21.066], [7.344, 7.124, 20.798], [6.344, 4.164, 12.857], [6.954, 9.188, 19.411], [0.714, 9.033, 22.904], [7.492, 3.929, 20.159], [0.711, 5.536, 22.909], [6.695, 4.365, 14.766], [6.549, 8.849, 14.376], [2.186, 2.036, 24.288], [5.521, 0.097, 18.967], [8.727, 3.784, 24.664], [8.688, 2.04, 22.7], [1.472, 1.698, 20.096], [9.484, 0.275, 20.941], [3.441, 2.042, 22.704], [5.794, 0.427, 16.994], [10.098, 3.785, 23.193], [3.401, 2.173, 20.556], [3.386, 2.662, 15.882], [8.689, 6.171, 16.645], [8.439, 2.254, 20.62], [5.964, 9.034, 22.901], [4.968, 5.059, 15.528], [6.712, 2.359, 15.12], [3.439, 9.033, 22.707], [3.477, 3.784, 24.662], [8.685, 5.534, 22.708], [2.185, 5.534, 24.292], [3.361, 8.886, 20.654], [8.752, 8.104, 16.048], [8.542, 8.853, 20.591], [2.184, 9.033, 24.291], [0.324, 0.353, 19.107], [8.727, 0.287, 24.654], [8.726, 7.285, 24.666], [7.434, 9.033, 24.289], [9.897, 7.314, 21.011], [10.102, 0.285, 23.187], [6.286, 3.783, 24.714], [3.436, 5.534, 22.706], [7.436, 2.036, 24.284], [3.476, 7.284, 24.661], [4.852, 0.285, 23.19], [6.288, 0.287, 24.714], [1.036, 3.783, 24.72], [3.533, 5.551, 20.522], [7.434, 5.533, 24.291], [1.879, 3.624, 17.772], [8.572, 5.542, 20.455], [1.039, 0.286, 24.714], [1.036, 7.287, 24.724], [6.286, 7.285, 24.716], [1.696, 9.545, 19.82], [4.428, 8.854, 18.958], [2.704, 6.493, 15.866], [4.848, 3.784, 23.189], [8.688, 9.031, 22.706], [2.217, 3.986, 20.595], [9.662, 2.196, 18.986], [0.714, 2.037, 22.901], [4.848, 7.282, 23.19], [6.999, 1.366, 19.496], [0.684, 3.608, 19.398], [1.306, 0.637, 17.392], [4.82, 5.616, 18.932], [8.782, 1.304, 16.574], [9.64, 3.178, 13.859], [9.894, 1.373, 14.803], [10.18, 5.371, 19.171], [5.585, 3.38, 17.592], [8.891, 8.097, 14.044], [5.768, 7.5, 17.063], [8.726, 10.344, 14.056], [1.449, 4.067, 14.725], [0.829, 7.385, 19.045], [9.77, 9.023, 18.966], [7.246, 6.322, 14.972], [1.593, 8.384, 17.3], [1.501, 1.354, 14.728], [3.502, 4.692, 17.116], [2.45, 6.97, 12.262], [2.394, 5.934, 18.708], [5.113, 7.435, 15.177], [4.459, 0.279, 21.005], [7.838, 6.347, 18.471], [6.57, 0.335, 14.754], [3.162, 0.413, 16.51], [7.263, 2.407, 17.349], [3.897, 1.385, 18.721], [9.881, 3.752, 21.121], [0.208, 6.41, 16.841]]}, "structure_after_r2SCAN": {"cell_angstrom": [10.5, 10.5, 30.0], "elements": "Si Si O O Si O O Si O Si Si Si O O O O Si Si O O O O Si O O O O O Si O Si O O O O O Si O Si O Si O O O O O O O O O Si O Si Si Si Si O Si O O O O O Si Si O O O O O O Si O Hf O Hf O O O O O O O O O Hf O Hf Hf O O O O O O Hf Hf O Hf Hf O O O O O O Hf Hf O Hf Hf Hf O O Hf O Hf O O Hf O Hf O O Hf Hf O Hf O O O O O O Hf O O O O Hf O Hf O O O O In O O Pa O O O Pa O O O O Pa O O Pa O O In Pa Pa O O O", "tags": "01100001000110100010110101011010010101101011100000010111000111101101010122212111112121121221121211112112222111212221222222221211222111221122111111111111111111111111111111", "positions_angstrom": [[4.136, 7.156, 6.476], [4.205, 1.163, 12.907], [8.774, 5.207, 10.864], [8.192, 3.64, 8.794], [0.783, 10.255, 6.128], [3.46, 0.611, 9.16], [5.888, 6.121, 8.694], [4.021, 6.472, 11.85], [10.328, 5.417, 8.072], [1.398, 2.364, 6.621], [1.23, 7.497, 6.047], [1.526, 6.925, 16.008], [7.964, 7.565, 12.014], [1.045, 3.868, 6.197], [2.775, 2.784, 10.351], [9.166, 0.664, 8.993], [3.33, 0.616, 7.552], [4.938, 7.411, 9.091], [0.706, 4.795, 12.299], [4.761, 0.127, 7.013], [4.129, 9.083, 16.196], [9.713, 5.615, 14.413], [5.347, 4.935, 7.672], [5.392, 2.945, 10.474], [4.253, 4.158, 8.581], [2.603, 6.536, 20.634], [7.31, 9.97, 7.229], [1.244, 6.281, 10.04], [8.987, 6.828, 11.036], [4.71, 5.647, 6.356], [8.749, 3.674, 10.296], [0.608, 2.029, 8.002], [0.932, 1.259, 5.492], [3.364, 0.458, 11.71], [3.703, 7.352, 8.034], [3.938, 4.995, 11.169], [5.804, 9.42, 7.297], [3.315, 2.538, 13.097], [2.353, 2.624, 14.404], [8.168, 1.87, 6.847], [10.472, 1.564, 9.41], [9.794, 10.191, 6.724], [7.856, 2.663, 11.198], [4.424, 0.377, 14.299], [4.854, 6.672, 13.216], [0.265, 6.257, 5.603], [1.03, 7.616, 7.676], [5.348, 8.243, 6.229], [2.071, 10.156, 7.146], [5.714, 8.797, 8.801], [7.937, 3.423, 7.22], [10.168, 2.907, 10.263], [8.584, 0.428, 7.471], [2.652, 1.159, 10.425], [4.048, 3.766, 10.136], [1.146, 6.221, 11.667], [6.418, 3.913, 7.044], [10.377, 4.962, 6.51], [2.784, 7.264, 5.619], [4.525, 7.433, 10.641], [1.077, 0.757, 10.296], [10.338, 7.158, 11.989], [8.118, 4.144, 16.398], [0.256, 6.779, 8.841], [6.354, 2.778, 11.742], [5.787, 1.414, 12.476], [2.973, 2.084, 6.923], [9.434, 7.418, 9.566], [0.846, 8.879, 5.276], [0.871, 7.729, 14.791], [8.918, 4.305, 6.266], [0.017, 4.391, 13.738], [3.831, -0.372, 24.579], [10.451, 6.626, 23.116], [6.317, 1.376, 22.816], [6.389, 6.717, 19.162], [6.315, 4.876, 22.823], [5.086, 6.618, 20.975], [5.008, 3.103, 20.944], [7.69, 6.471, 20.812], [6.326, 4.002, 12.766], [7.347, 8.607, 19.395], [1.066, 8.374, 22.824], [7.981, 3.285, 19.692], [1.064, 4.877, 22.829], [7.047, 4.184, 14.578], [6.618, 8.678, 14.409], [2.538, 1.377, 24.208], [5.994, -0.518, 18.709], [9.08, 3.125, 24.584], [9.04, 1.382, 22.62], [1.9, 1.016, 20.084], [9.823, -0.365, 20.859], [3.793, 1.383, 22.624], [6.367, 0.178, 16.882], [10.451, 3.126, 23.113], [3.799, 1.494, 20.489], [3.474, 2.645, 15.577], [8.768, 6.045, 16.578], [8.881, 1.578, 20.481], [6.316, 8.375, 22.82], [5.372, 4.846, 15.529], [6.91, 2.222, 15.082], [3.792, 8.374, 22.627], [3.829, 3.126, 24.582], [9.038, 4.875, 22.628], [2.537, 4.875, 24.212], [3.769, 8.278, 20.558], [8.924, 7.983, 15.977], [8.908, 8.186, 20.53], [2.537, 8.374, 24.211], [0.729, -0.319, 19.079], [9.08, -0.371, 24.574], [9.078, 6.626, 24.586], [7.786, 8.374, 24.208], [10.268, 6.634, 20.921], [10.454, -0.374, 23.107], [6.638, 3.125, 24.634], [3.788, 4.875, 22.626], [7.788, 1.377, 24.204], [3.828, 6.625, 24.581], [5.204, -0.373, 23.11], [6.641, -0.372, 24.634], [1.388, 3.124, 24.64], [3.86, 4.871, 20.464], [7.786, 4.875, 24.211], [2.602, 2.549, 17.87], [8.957, 4.876, 20.371], [1.391, -0.373, 24.634], [1.388, 6.628, 24.644], [6.638, 6.626, 24.636], [2.044, 8.859, 19.828], [4.891, 8.22, 18.925], [2.951, 6.04, 15.844], [5.2, 3.126, 23.108], [9.04, 8.372, 22.626], [2.561, 3.293, 20.718], [10.174, 1.537, 18.959], [1.066, 1.378, 22.82], [5.201, 6.624, 23.11], [7.325, 0.826, 19.376], [1.221, 3.001, 19.303], [1.56, -0.031, 17.288], [5.094, 5.145, 18.804], [9.088, 1.389, 16.53], [9.468, 3.14, 13.731], [9.918, 1.307, 14.646], [10.557, 4.693, 19.111], [5.51, 2.829, 17.524], [8.976, 7.955, 14.007], [6.359, 7.024, 17.04], [8.762, 10.22, 14.013], [1.363, 3.885, 14.553], [1.126, 6.691, 19.026], [10.134, 8.383, 18.92], [7.412, 6.242, 14.749], [1.949, 7.714, 17.407], [1.511, 1.253, 14.664], [3.92, 4.226, 17.064], [2.49, 6.834, 12.262], [2.558, 4.918, 18.702], [5.338, 7.211, 15.247], [4.831, -0.359, 20.943], [8.315, 5.947, 18.539], [6.634, 0.208, 14.659], [3.377, 0.411, 16.549], [7.498, 2.231, 17.372], [4.259, 0.57, 18.63], [10.181, 3.122, 21.042], [0.314, 6.016, 16.801]]}, "run_times": ["melt and quench of 2 cells with the learned potential PET-MAD, 64 runs (170 atoms): 4,447 to 6,312 s each on 4 vCPUs (AMD EPYC).", "r²SCAN relaxation, 128 runs (170 atoms): 335 to 3,341 s each on 16 vCPUs (AMD EPYC, Intel Xeon).", "HSE06 single point, 4 runs (170 atoms): 583 to 734 s each on 16 vCPUs (AMD EPYC)."]}